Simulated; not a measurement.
{"formula": "Ca3Ga2Al4", "space_group": "C2/m", "property": "relaxed structure and formation energy", "method": {"name": "r²SCAN", "program": "dft", "known_error": "On alloys and other crystals with few anions or none in our tests, it missed measured formation enthalpies by 0.05 eV per atom and volumes by 1.5% on average. Its competing phases and elements may have used any of our builds. Put on one zero, their energies agreed within 0.13 meV per atom in nine of ten, but about one magnetic run in fifty ended in another state."}, "notes": ["A learned potential took the relaxation's first steps, and DFT finished it. No distortion of lower symmetry was looked for, except any that an order of spins or orbitals brings, so the crystal may be unstable against one.", "The hull is built from a list of measured and predicted phases of these elements, in the same method. Most of those were relaxed by a learned potential and then loosely by DFT, which in a few left the potential's cell as it was.", "The states at the Fermi level are averaged over about 0.1 eV.", "A label such as Ca1 counts that element's sites, in the structure's order.", "The formation energy is relative to fcc Ca, α-Ga and fcc Al.", "Our list of phases has no other structure of this formula, so none was compared."], "structure": {"cell": {"a": 10.845, "b": 4.514, "c": 8.731, "beta": 107.35}, "sites": [["Ca", "2a", 0, 0, 0], ["Ca", "4i", 0.3604, 0, 0.3196], ["Ga", "4i", 0.3429, 0, 0.6821], ["Al", "4i", 0.0953, 0, 0.4241], ["Al", "4i", 0.2734, 0, 0.9381]], "relaxed_in": "r²SCAN", "before_relaxation": {"source": "a calculated one from the Alexandria database", "space_group": "C2/m", "cell": {"a": 10.882, "b": 4.55, "c": 8.743, "beta": 108.56}, "sites": [["Ca", "2a", 0, 0, 0], ["Ca", "4i", 0.3578, 0, 0.3207], ["Ga", "4i", 0.3451, 0, 0.6834], ["Al", "4i", 0.09, 0, 0.4193], ["Al", "4i", 0.2724, 0, 0.938]]}}, "values": {"formation_energy_eV_per_atom": -0.388, "energy_above_hull_meV_per_atom": 54, "cohesive_energy_eV_per_atom": 3.31, "band_gap_eV": 0.0, "states_at_fermi_level_per_eV_per_atom": 0.3, "unenhanced_sommerfeld_coefficient_mJ_per_K2_per_mol_of_atoms": 0.7, "density_g_per_cm3": 2.99, "volume_Å3_per_atom": 22.66, "magnetic_order": "none", "dimensions_of_bonding": 3, "is_polar": false, "nearest_neighbours_Å": {"Ga–Al": 2.56, "Ca–Al": 3.11}, "neighbours": {"Ca1": "8 Al (2 at 3.17, 4 at 3.26 and 2 at 3.54 Å) and 4 Ga at 3.59 Å", "Ca2": "8 Al at 3.11 to 3.32 Å, 4 Ga (2 at 3.15, 1 at 3.22 and 1 at 3.23 Å) and 1 Ca at 3.66 Å", "Ga": "4 Al (1 at 2.56, 2 at 2.60 and 1 at 2.95 Å) and 6 Ca at 3.15 to 3.59 Å", "Al1": "3 Ga (2 at 2.60 and 1 at 2.95 Å), 1 Al at 2.77 Å and 6 Ca at 3.11 to 3.54 Å", "Al2": "1 Ga at 2.56 Å, 2 Al at 2.62 Å and 6 Ca at 3.17 to 3.26 Å"}, "shortest_distances_of_other_pairs_Å": {"Ga–Ga": 3.93}, "lowest_mixture_of_other_formulas": [{"formula": "CaAl2", "space_group": "Fd-3m", "share_of_atoms": 0.667, "formation_energy_eV_per_atom": -0.363, "structure_is_from": "the Materials Project"}, {"formula": "CaGa2", "space_group": "P6_3/mmc", "share_of_atoms": 0.333, "formation_energy_eV_per_atom": -0.601, "structure_is_from": "the Materials Project"}], "energy_above_that_mixture_meV_per_atom": 54}, "notes_on_the_results": {"notes": ["No moments survive from a start with parallel spins.", "Its electrons could fill whole bands, but these overlap the next by at least 1.11 eV."]}, "run_times": {"relaxation_and_ground_state": ["The learned potential PET-MAD, first guess at the structure, which DFT may not use (9 atoms): 13 s on 4 vCPUs (AMD EPYC).", "r²SCAN single point, 2 runs (9 atoms): 8 s (180 k-points, light settings) and 13 s (50 k-points, spin-polarised) on 4 vCPUs (AMD EPYC).", "r²SCAN single point, 2 runs (9 atoms): 8 s (480 k-points) and 8 s (180 k-points, spin-polarised, light settings) on 16 vCPUs.", "r²SCAN relaxation (9 atoms, 200 k-points, 6 steps): 11 s on 16 vCPUs (AMD EPYC).", "r²SCAN single point with band energies (9 atoms, 240 k-points, bands at 264 k-points): 18 s on 16 vCPUs (AMD EPYC).", "Together these used 14 vCPU-minutes."]}}